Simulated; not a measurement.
{"subject": "A step of wet etching: the Si–H bond of SiH₂(GeH₃)–H, attacked in water by H₂SO₅, as an oxidant, with 3 further water molecules", "context": "The cluster is a free molecule that stands for one site of SiGe, with no lattice to hold it. The etchant is met in sulfuric acid with H₂O₂. Clusters and etchants are crossed systematically, so this needn't be a workable etch, and one step's rate isn't a film's etch rate.", "cluster_smiles": "[GeH3][SiH2:1][H:2]", "etchant_smiles": "[OH:3][O:4]S(O)(=O)=O", "numbered_atoms": "1 is the centre, 2 leaves it, and 3 or an atom like it attacks, and parts from 4. Protons on N, O, S and halogens are free to move, so the names are of the starting forms.", "total_charge": 0, "method": {"search": "A learned potential (OrbMol-v2), with a correction for the solvent that we fitted to DFT, searched at random for the complexes, intermediates and saddles, with protons passing directly or by way of the other molecules. It kept only paths on which the named etchant breaks the named bond, though a water may bind the centre too, and which leave the cluster's other bonds whole. So an attack by another of the molecules, on another bond or on a capping group may be faster. Most of that search ran on a quicker network that we taught to copy the potential, which then refined the lowest. A further search sought only a 1,2-shift, in which the oxidant's O binds one end of the bond, and the other end moves on to it as the oxidant splits. All structures are closed shells, so no path by way of radicals, or of the solid's own electrons and holes, was searched.", "structures_and_vibrations": "B3LYP-D4 in PySCF, in a C-PCM continuum of water with SMD's radii (but at least 2 Å for metals), then converged the lowest candidates, followed each saddle downhill to both its ends by relaxations in short steps, and gave the vibrations, by differences of its forces. Its basis is def2-SVP on H to F, and def2-TZVP on heavier atoms without the main groups' f functions, with diffuse functions on N, chalcogens and halogens. Every structure, vibration and energy here is from DFT or beyond. ", "energies": "Final energies are single points by PySCF, in the def2-TZVPD basis with density fitting, in SMD's continuum of water at 25 °C, with SMD18's radii for Br and I and at least 2 Å for each metal. Elements past Kr have def2's scalar-relativistic core potentials, and there is no other relativity, no spin–orbit coupling and no counterpoise correction. The second continuum is C-PCM, with 1.2 times the van der Waals radii (1.32 Å for H, and at least 2.4 Å for metals) and no surface tensions. The values in a vacuum are on the same structures. There most ions with two or more negative charges don't bind their last electrons, which only the basis holds in. CCSD(T) is a composite estimate of its basis limit in a vacuum, with ωB97M-V's solvation energy added: Hartree–Fock in quadruple zeta, MP2's correlation extrapolated from triple and quadruple zeta (both by PySCF), and Psi4's DLPNO-CCSD(T) less its local MP2 in triple zeta, with its normal cut-offs, but for a tight one on pairs and looser ones on triples. The bases are jun-cc-pV(n+d)Z for H, B to F and Al to Cl, cc-pwCVnZ for the d block, and aug-cc-pwCVnZ less its highest diffuse shell for the heavier p block, with core potentials from Cu on. The d block's outer cores and the heavier p block's d shells are correlated, and other cores are frozen. On 14 small reactions of ours, the local approximation was 0.014 eV (0.6% of their mean size) from canonical CCSD(T) on average, and at most 0.04 eV (3%), and bound every complex a little too weakly.", "charges_and_bond_orders": "Charges, Wiberg's bond orders (both in intrinsic atomic orbitals) and frontier levels are ωB97M-V's in SMD. Atoms are numbered by their lines in that point's own structure, and angles are in degrees.", "free_energies": "A free energy adds to each method's energy the zero-point and thermal terms of a rigid rotor and harmonic oscillator, with Grimme's free-rotor entropy for soft modes, at 1 mol/L. Each state is the lowest arrangement that was found for it, with no symmetry number or entropy of conformers, so values are for one bond. Changes of conformer and of hydrogen bonds, the moves of protons away from an intermediate's centre or within the reactants' and products' complexes, and a metal's uptake of water are all taken to be fast.", "barriers_and_rates": "The barrier is the largest rise in free energy along the path, from the separate reactants, their complex, or any intermediate that is reached before that rise's top. B3LYP-D4, with estimated thermal terms, judges which minima off the path are so reached. But where such a minimum seemed deep enough to raise the barrier, and its way in lay within about 30 kJ/mol of that top, ωB97M-V at 25 °C settles it for all methods. Every method's barrier is along the path that is lowest by ωB97M-V, which needn't be its own lowest. Rates are Eyring's, with no tunnelling or recrossing. The continuum is that of pure water at 25 °C at every temperature, which is a rough stand-in for a hot or concentrated bath, and its own entropy is counted in the energy. Bringing molecules together costs a gas's entropy here, so a barrier from the separate reactants probably grows too fast with temperature, by roughly 15 kJ/mol in 100 K, and these rates give no reliable activation energy."}, "known_errors": "These calculations missed their check against measurements, in every method. On 31 measured rates of molecules in water, ωB97M-V's barriers are 13 kJ/mol (17%) off on average, which is over a hundredfold in rate. It orders 49 of 53 clearly different pairs of molecules' rates rightly, but its differences are about as far off as the measured ones are large. Against 19 etch rates of Si, Ge and their compounds, each taken as one site's barrier, it's 27 kJ/mol (30%) off, and orders only 16 of 21 clear pairs rightly, so it doesn't predict selectivities. Its 22 activation energies are 30 kJ/mol (51%) too low on average. No molecule tested an oxidation, fluoride's attack on Si, or any bond of Si or Ge but Si–O, and nothing tested HfO₂, ZrO₂, a low-k film or any III–V compound but AlN. For Si–Si and Si–H bonds, ωB97M-V's barriers are 4 kJ/mol (5%) off on average against five etch rates of silicon, in baths with no oxidant. In our oxidations by peroxides, ωB97M-V is on average 14 kJ/mol (about 12% of the barrier) above CCSD(T) at 100 highest saddles whose O–O is over 1.7 Å, by up to 49, but on average level with it at 292 shorter ones. So a barrier with a long O–O is probably too high, and its choice between two mechanisms with unlike O–O lengths is unreliable. The products' complex is the lowest oxidised form that was found, which may lie further steps beyond the last saddle. In our own tests, three new searches in place of the one, with an earlier and less thorough way of following them up, moved 102 barriers by 4 kJ/mol (6%) on average, 13 of them by over 10, and by at most 26. Converging and vibrating the structures again in a triple-zeta basis on every atom moved 21 smaller cases' barriers by 1.2 kJ/mol (1.4%) on average, and by at most 4. The forces leave out the grid's response. Adding it, on a finer grid, moved 34 structures' free energies by 0.3 kJ/mol on average (0.4% of a typical barrier), and by at most 3.", "separate_reactants": {"about": "The zero of every level is the cluster alone at 1 mol/L, and the etchant together with its waters at 1 mol/L, each in the continuum. That leaves out the coming together of HSO₅⁻ and H₃O⁺ from a dilute bath, whose free energy is +20 kJ/mol by ωB97M-V at 1 mol/L, from three waters round each.", "cluster": {"centre": "Si1", "centre's_charge": 0.43, "centre's_neighbours": [{"atoms": "Si1–H3", "group": "H, which leaves", "length_ang": 1.486, "bond_order": 0.96, "charge": -0.13}, {"atoms": "Si1–Ge2", "group": "GeH₃", "length_ang": 2.39, "bond_order": 1.01, "charge": 0.23, "angle_from_the_leaving_atom": 110}, {"atoms": "Si1–H4", "group": "H", "length_ang": 1.486, "bond_order": 0.96, "charge": -0.13, "angle_from_the_leaving_atom": 109}, {"atoms": "Si1–H5", "group": "H", "length_ang": 1.486, "bond_order": 0.96, "charge": -0.13, "angle_from_the_leaving_atom": 109}], "highest_filled_eV": -10.049, "lowest_empty_eV": 1.314}, "etchant_with_its_waters": {"molecules": "HSO₅⁻ + H₃O⁺ + 2 H₂O", "highest_filled_eV": -10.793}}, "mechanism": "oxidation in one step", "lowest_path_found": [{"point": "the reactants' complex", "molecules": "HSO₅⁻ + GeSiH₆ + H₃O⁺ + 2 H₂O", "free_energy_at_25_C_kJ_per_mol": {"ωB97M-V": 30.4, "PBE0-D3(BJ)": 29.9, "r²SCAN-D4": 31.7, "LC-ωPBE-D3(BJ)": 28.9, "ωB97M-V in C-PCM": 38.0}, "energy_without_thermal_terms_by_ωB97M-V_kJ_per_mol": -16.2, "centre": "Si2", "centre's_charge": 0.43, "centre's_neighbours": [{"atoms": "Si2–H3", "group": "H, which leaves", "length_ang": 1.484, "bond_order": 0.96, "charge": -0.13}, {"atoms": "Si2–Ge1", "group": "GeH₃", "length_ang": 2.389, "bond_order": 1.01, "charge": 0.22, "angle_from_the_leaving_atom": 111}, {"atoms": "Si2–H16", "group": "H", "length_ang": 1.482, "bond_order": 0.96, "charge": -0.13, "angle_from_the_leaving_atom": 109}, {"atoms": "Si2–H17", "group": "H", "length_ang": 1.488, "bond_order": 0.96, "charge": -0.14, "angle_from_the_leaving_atom": 108}]}, {"point": "saddle 1", "what": "Between the two ends of its descents, Si2–O4 forms, H3–O10 forms, Si2–H3 breaks, O4–O5 breaks, H20 moves from O10 to O8 and H25 moves from O12 to O11.", "unstable_mode_per_cm": "785i", "that_mode_mostly_changes": ["Si2–H3", "O4–O5"], "free_energy_at_25_C_kJ_per_mol": {"ωB97M-V": 145.8, "PBE0-D3(BJ)": 107.6, "r²SCAN-D4": 74.1, "LC-ωPBE-D3(BJ)": 160.2, "ωB97M-V in C-PCM": 158.2}, "energy_without_thermal_terms_by_ωB97M-V_kJ_per_mol": 113.9, "centre": "Si2", "centre's_charge": 0.48, "centre's_neighbours": [{"atoms": "Si2–H3", "group": "H, which leaves", "length_ang": 1.595, "bond_order": 0.62, "charge": -0.01}, {"atoms": "Si2–Ge1", "group": "GeH₃", "length_ang": 2.393, "bond_order": 0.99, "charge": 0.26, "angle_from_the_leaving_atom": 105}, {"atoms": "Si2–O4", "group": "OH(O)", "length_ang": 2.931, "bond_order": 0.11, "charge": -0.41, "hydrogen_bonds_accepted": 0, "angle_from_the_leaving_atom": 8}, {"atoms": "Si2–H16", "group": "H", "length_ang": 1.483, "bond_order": 0.96, "charge": -0.11, "angle_from_the_leaving_atom": 106}, {"atoms": "Si2–H17", "group": "H", "length_ang": 1.484, "bond_order": 0.96, "charge": -0.11, "angle_from_the_leaving_atom": 106}], "other_changing_bonds": [{"atoms": "O4–O5", "length_ang": 1.781, "bond_order": 0.59}, {"atoms": "O11–H25", "length_ang": 1.436, "bond_order": 0.24}, {"atoms": "O12–H25", "length_ang": 1.06, "bond_order": 0.59}], "other_imaginary_modes_counted_as_real_per_cm": ["39i"]}, {"point": "the products' complex", "molecules": "HSO₄⁻ + GeSiH₆O + H₃O⁺ + 2 H₂O", "free_energy_at_25_C_kJ_per_mol": {"ωB97M-V": -399.8, "PBE0-D3(BJ)": -399.4, "r²SCAN-D4": -390.4, "LC-ωPBE-D3(BJ)": -407.6, "ωB97M-V in C-PCM": -394.4}, "energy_without_thermal_terms_by_ωB97M-V_kJ_per_mol": -459.9, "centre": "Si2", "centre's_charge": 0.88, "centre's_neighbours": [{"atoms": "Si2–H3", "group": "H(O), which leaves", "length_ang": 2.322, "bond_order": 0, "charge": 0.4}, {"atoms": "Si2–Ge1", "group": "GeH₃", "length_ang": 2.386, "bond_order": 0.98, "charge": 0.21}, {"atoms": "Si2–O4", "group": "OH", "length_ang": 1.673, "bond_order": 0.73, "charge": -0.87, "hydrogen_bonds_accepted": 1}, {"atoms": "Si2–H16", "group": "H", "length_ang": 1.487, "bond_order": 0.91, "charge": -0.16}, {"atoms": "Si2–H17", "group": "H", "length_ang": 1.487, "bond_order": 0.91, "charge": -0.17}]}], "barrier": {"at_25_C_kJ_per_mol": {"ωB97M-V": 145.8, "PBE0-D3(BJ)": 107.6, "r²SCAN-D4": 74.1, "LC-ωPBE-D3(BJ)": 160.2, "ωB97M-V in C-PCM": 158.2}, "range_over_the_methods_kJ_per_mol": 86.1, "that_range_as_percent_of_ωB97M-V's_barrier": 59, "by_ωB97M-V_it_runs": "from the separate reactants to saddle 1", "its_parts_by_ωB97M-V_kJ_per_mol": {"energy_in_a_vacuum": 126.5, "the_continuum": -12.6, "zero_point_energy": -11.2, "thermal_enthalpy": 3.8, "minus_T_times_entropy": 39.3}, "the_same_rise_by_the_structures'_B3LYP-D4_kJ_per_mol": 102.1}, "rates": [{"celsius": 25, "barrier_by_ωB97M-V_kJ_per_mol": 145.8, "log10_of_the_rate_per_second_with_1_mol_per_L_of_etchant_with_its_parts_together": {"ωB97M-V": -12.7, "PBE0-D3(BJ)": -6.1, "r²SCAN-D4": -0.2, "LC-ωPBE-D3(BJ)": -15.3, "ωB97M-V in C-PCM": -14.9}}, {"celsius": 80, "barrier_by_ωB97M-V_kJ_per_mol": 154.1, "log10_of_the_rate_per_second_with_1_mol_per_L_of_etchant_with_its_parts_together": {"ωB97M-V": -9.9, "PBE0-D3(BJ)": -4.3, "r²SCAN-D4": 0.7, "LC-ωPBE-D3(BJ)": -12.1, "ωB97M-V in C-PCM": -11.8}}, {"celsius": 130, "barrier_by_ωB97M-V_kJ_per_mol": 161.7, "log10_of_the_rate_per_second_with_1_mol_per_L_of_etchant_with_its_parts_together": {"ωB97M-V": -8.0, "PBE0-D3(BJ)": -3.1, "r²SCAN-D4": 1.3, "LC-ωPBE-D3(BJ)": -9.9, "ωB97M-V in C-PCM": -9.6}}], "net_reaction": {"about": "That bond's reaction with the neutral reagent, between separate molecules in the continuum with no explicit water, each at 1 mol/L but for water, which is pure. The path's own products may differ from these, as by taking up water. Against eight measured equilibria, ωB97M-V's net reactions are 28 kJ/mol (109%) too favourable for the four in which HF replaces a borate's OH, and 6 (47%) off on average for the rest.", "smiles": "O=S(=O)(O)OO + [SiH3][GeH3] >> O=S(=O)(O)O + O[SiH2][GeH3]", "free_energy_at_25_C_kJ_per_mol": {"ωB97M-V": -429.4, "PBE0-D3(BJ)": -422.9, "r²SCAN-D4": -417.7, "LC-ωPBE-D3(BJ)": -433.4, "CCSD(T)": -438.9, "ωB97M-V in C-PCM": -426.0}, "energy_without_thermal_terms_by_ωB97M-V_kJ_per_mol": -436.2}, "other_saddles_or_held_points": {"about": "These are the structures' own B3LYP-D4 energies, with no thermal terms, above the reactants' complex. None is on the paths above.", "list": [{"between": ["the reactants' complex", "the products' complex"], "is_a_saddle": true, "energy_kJ_per_mol": 109.0, "changing_bonds_ang": ["Si–H 1.54", "Si–O 1.84", "H–O 1.81", "O–O 1.67", "O–H 1.53", "O–H 1.48", "O–H 1.03", "O–H 1.04"]}]}, "starts_in_the_search": 12307, "doubts": ["Some of these results are doubtful; see the notes after them."], "series": ["Si–H, with H or GeH₃ on the centre, in which what changes is the number of GeH₃ groups on the centre", "Si(GeH₃)–H, with H or OH on the centre, in which what changes is the number of OH groups on the centre", "Si(GeH₃)–H, with H or F on the centre, in which what changes is the number of F groups on the centre", "SiH₂(GeH₃)–H with each etchant"], "structures_ang": {"the separate cluster": ["Si -0.064 -1.006 -0.659", "Ge 0.063 0.990 0.649", "H -1.444 -1.201 -1.174", "H 0.865 -0.924 -1.816", "H 0.305 -2.189 0.162", "H -0.323 2.220 -0.197", "H 1.495 1.201 1.182", "H -0.896 0.911 1.854"], "the reactants' complex": ["Ge 2.436 -1.963 0.275", "Si 0.463 -2.647 1.437", "H 0.420 -2.080 2.808", "O -2.271 0.449 -0.404", "O -2.245 0.155 1.000", "S -1.208 1.185 1.801", "O -1.589 2.528 1.398", "O -1.509 0.815 3.163", "O 0.135 0.814 1.356", "O -0.348 -0.663 -2.058", "O -0.618 3.434 -1.136", "O 0.903 1.395 -1.089", "H 3.654 -2.782 0.752", "H 2.270 -2.208 -1.241", "H 2.750 -0.472 0.488", "H -0.753 -2.236 0.697", "H 0.457 -4.131 1.548", "H -1.587 -0.150 -0.798", "H 0.317 2.236 -1.245", "H -0.670 -0.650 -2.974", "H 0.737 1.175 -0.120", "H -1.316 3.408 -1.811", "H -1.073 3.246 -0.287", "H 0.172 -1.480 -1.972", "H 0.474 0.621 -1.588"], "saddle 1": ["Ge -2.086 0.112 2.832", "Si -2.288 -0.725 0.600", "H -0.793 -1.067 0.162", "O 0.282 -1.656 -0.458", "O 1.749 -2.364 -1.179", "S 2.651 -1.175 -1.687", "O 1.887 -0.421 -2.687", "O 3.002 -0.350 -0.526", "O 3.795 -1.878 -2.256", "O 1.460 0.847 1.323", "O -0.195 1.249 -2.309", "O -0.196 2.170 0.010", "H -1.253 -0.884 3.658", "H -3.497 0.235 3.436", "H -1.400 1.486 2.819", "H -2.787 0.241 -0.409", "H -3.034 -2.004 0.500", "H -0.263 -2.189 -1.072", "H 0.504 1.619 0.587", "H 1.999 0.347 0.657", "H 1.016 0.175 1.864", "H -1.003 0.733 -2.454", "H 0.556 0.609 -2.417", "H 0.089 3.100 -0.015", "H -0.194 1.789 -0.979"], "the products' complex": ["Ge -1.543 -2.717 1.546", "Si -2.029 -0.529 0.726", "H -1.135 0.577 -1.109", "O -1.133 -0.310 -0.669", "O 0.931 -1.771 -1.244", "S 2.249 -1.143 -0.626", "O 2.516 0.095 -1.387", "O 1.963 -0.857 0.781", "O 3.258 -2.159 -0.840", "O 1.222 1.652 1.706", "O -0.993 2.158 -1.804", "O 1.391 2.335 -0.734", "H -1.721 -3.762 0.426", "H -2.518 -3.058 2.691", "H -0.104 -2.811 2.085", "H -3.475 -0.385 0.413", "H -1.674 0.518 1.721", "H 0.124 -1.186 -1.050", "H 1.848 1.480 -1.047", "H 1.438 0.709 1.516", "H 0.320 1.645 2.065", "H -1.652 2.809 -1.509", "H -1.013 2.185 -2.775", "H 0.476 2.342 -1.162", "H 1.257 2.183 0.283"]}, "notes_on_the_results": {"doubts": ["The structures' own method gives a barrier 44 kJ/mol lower, so ωB97M-V's own saddle may lie elsewhere."]}, "run_times": ["search by a learned potential (OrbMol-v2) plus a model of solvation, 2 runs (25 atoms): 573 to 822 s each on 32 vCPUs (AMD EPYC, Intel Xeon).", "convergence of saddles, with the descents to their ends, by B3LYP-D4 in C-PCM water, in PySCF, 2 runs (25 atoms): 920 to 1,493 s each on 8 vCPUs (AMD EPYC, Intel Xeon).", "relaxation of the lowest candidates by B3LYP-D4 in C-PCM water, in PySCF, 4 runs (17 to 25 atoms): 199 to 1,300 s each on 8 vCPUs (AMD EPYC, Intel Xeon).", "vibrations by B3LYP-D4 in C-PCM water, in PySCF, 5 runs (17 to 25 atoms): 233 to 1,166 s each on 16 vCPUs (AMD EPYC, Intel Xeon).", "def2-TZVPD single points in PySCF, in four functionals in SMD water, and in ωB97M-V also in C-PCM and a vacuum, 9 runs (7 to 25 atoms): 50 to 2,432 s each on 4 vCPUs (AMD EPYC, Intel Xeon).", "search by a learned potential (OrbMol-v2) plus a model of solvation, 4 runs (7 to 9 atoms): 20 to 193 s each on 4 vCPUs (AMD EPYC).", "relaxation of the lowest candidates by B3LYP-D4 in C-PCM water, in PySCF, 4 runs (7 to 9 atoms): 14 to 68 s each on 4 vCPUs (AMD EPYC).", "vibrations by B3LYP-D4 in C-PCM water, in PySCF, 4 runs (7 to 9 atoms): 54 to 151 s each on 4 vCPUs (AMD EPYC).", "search by a learned potential (OrbMol-v2) plus a model of solvation, 3 runs (17 atoms): 197 to 750 s each on 16 vCPUs (AMD EPYC, Intel Xeon)."]}